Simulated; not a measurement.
{"formula": "C6H14Cr3N2O10", "space_group": "P-1", "property": "magnetic ground state among collinear orders", "method": {"name": "r²SCAN+U+rVV10 (U = 1 eV on Cr)", "program": "dft", "known_error": "On oxides and halides with a U in our tests, it told rightly whether a magnet has a net moment or is an antiferromagnet in 158 of 184, missed measured ordered moments by 0.3 μB on average, and gave an order to 10 of 11 that really have none. Its competing phases and elements may have used any of our builds. Put on one zero, their energies agreed within 0.13 meV per atom in nine of ten, but about one magnetic run in fifty ended in another state."}, "notes": ["In our tests on oxides, the gap in r²SCAN with a U missed measured ones by 0.5 eV on average, and was about as often too wide as too narrow."], "structure": {"cell": {"a": 7.318, "b": 9.456, "c": 10.036, "alpha": 87.76, "beta": 68.24, "gamma": 82.69}, "sites": [["N", "2i", 0.0526, 0.2787, 0.1515], ["N", "2i", 0.1618, 0.1159, 0.316], ["H", "2i", 0.0516, 0.0842, 0.0584], ["H", "2i", -0.0169, 0.2445, 0.4956], ["H", "2i", -0.0023, 0.6543, 0.9161], ["H", "2i", 0.0067, 0.456, 0.2881], ["H", "2i", 0.0431, 0.9437, 0.2622], ["H", "2i", 0.133, 0.9285, 0.6158], ["H", "2i", 0.1795, 0.6587, 0.6565], ["H", "2i", 0.1851, 0.8379, 0.8243], ["H", "2i", 0.2107, 0.3056, 0.391], ["H", "2i", 0.2143, 0.0461, 0.3791], ["H", "2i", 0.3216, 0.2219, 0.98], ["H", "2i", 0.3308, 0.3499, 0.1016], ["H", "2i", 0.3691, 0.0266, 0.1236], ["H", "2i", 0.4586, 0.1506, 0.2063], ["Cr", "2i", 0.206, 0.6811, 0.1221], ["Cr", "2i", 0.4197, 0.1769, 0.6498], ["Cr", "2i", 0.4726, 0.5256, 0.2937], ["C", "2i", 0.0205, 0.6552, 0.7018], ["C", "2i", -0.0005, 0.0567, 0.2867], ["C", "2i", 0.0296, 0.8607, 0.8394], ["C", "2i", 0.0849, 0.2589, 0.3865], ["C", "2i", 0.2741, 0.2512, 0.0927], ["C", "2i", 0.3346, 0.1291, 0.1786], ["O", "2i", 0.039, 0.7137, 0.2766], ["O", "2i", 0.1254, 0.5902, 0.027], ["O", "2i", 0.2778, 0.8266, 0.0454], ["O", "2i", 0.2757, 0.5368, 0.4307], ["O", "2i", 0.2929, 0.0955, 0.7899], ["O", "2i", 0.3461, 0.8648, 0.3843], ["O", "2i", 0.3651, 0.3675, 0.6892], ["O", "2i", 0.3666, 0.1421, 0.5152], ["O", "2i", 0.4127, 0.5741, 0.1462], ["O", "2i", 0.4298, 0.6353, 0.7278]], "relaxed_in": "r²SCAN+U+rVV10 (U = 1 eV on Cr)", "starting_structure": "a measured one from the Crystallography Open Database"}, "values": {"magnetic_order": "none", "kind_of_order_is_decided_in_this_method": true, "net_moment_μB_per_formula_unit": 0.0}, "ground_state": {"method": "r²SCAN+U+rVV10", "program": "dft", "energy_above_hull_meV_per_atom": 403}, "notes_on_the_results": {"notes": ["Its volume ends 7% smaller than in the measured structure from which it began. The calculation leaves out thermal and zero-point expansion.", "No moments survive from a start with parallel spins."]}}